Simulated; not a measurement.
{"formula": "Ba6La2Co4O15", "space_group": "Cc", "property": "orbital make-up of the electronic states", "method": {"name": "r²SCAN+U (U = 2.3 eV on Co), with Löwdin's projections of the states", "program": "our DFT code", "known_error": "In our tests on eleven compounds of Cr to Ni, VASP's U, which acts on other orbitals than our DFT code's, gave the d states 1 to 9 points more of the valence edge, in one made the lowest empty state another band's, and moved the d states' centre up by up to 0.4 eV and the anion's p down by up to 0.6 in the five where those were compared, while another choice of orbitals often changes a share by 10 to 60% of itself."}, "notes": ["Our DFT code projects the states on free atoms' orbitals, made orthogonal by Löwdin's method, and our own script averages over energy, so counts and shares are approximate.", "A shell's centre is the mean energy of the middle 80% of its filled states, over all its element's atoms, and its marks are the means around their 10% and 90% points. Its count includes its share of the bonds, so a formally empty shell has one too.", "What a shell has below the lowest energy that is counted, as in the 2s bands of N, O and F, is left out, so its count can be short.", "Energies are from the valence-band top, and states are counted down to −12 eV, or −17 for Ba 5p. A shell may have gaps between its marks, so its centre is a mean and needn't be a level. Weight in a distant band can pull a mark far out, and the centre too.", "The U lowers the filled states of the shell that it acts on and raises the empty ones, so these figures depend on its size.", "The shares of the highest filled and the lowest empty state are means over any states that are degenerate with them. Those within 0.3 eV can differ, since a flatter band nearby can outweigh that state.", "The rest of the states lies in shells that aren't named, such as most elements' outer s, or in no orbital, as between the atoms. Most metals' empty p shells aren't projected on, so their neighbours' counts and shares take in part of that weight.", "The empty d shell of Ba is projected on for the shares, and not for the counts.", "The d shells of Ba and La are wide enough to take in part of the neighbours' states, so their weight in the filled states can be too high.", "The f shell of La is empty in the free atom, so its count is mixed in from other states, and its weight in the filled states depends much on the projection.", "These states are calculated without spin–orbit coupling, which would split Ba 5p.", "The remaining notes are on the crystal's structure and ground state.", "In our tests on oxides, the gap in r²SCAN with a U missed measured ones by 0.5 eV on average, and was about as often too wide as too narrow.", "r²SCAN+U can choose the wrong magnetic order, or give one to a crystal that really has none."], "caution": "The crystal's structure or ground state is in some doubt; see the notes after the results.", "structure": {"cell": {"a": 11.901, "b": 20.542, "c": 7.059, "beta": 90.99}, "sites": [["Ba", "4a", 0, 0.0014, 0], ["Ba", "4a", 0.005, 0.3329, 0.017], ["Ba", "4a", -0.0055, 0.1777, 0.3365], ["Ba", "4a", 0.2145, 0.2598, 0.6744], ["Ba", "4a", 0.2414, 0.4058, 0.3364], ["Ba", "4a", 0.2711, 0.0851, 0.8284], ["La", "4a", 0.0043, 0.4776, 0.6669], ["La", "4a", 0.2862, 0.2367, 0.1761], ["Co", "4a", 0.0025, 0.3344, 0.4808], ["Co", "4a", 0.0038, 0.1743, 0.8383], ["Co", "4a", 0.2376, 0.4116, 0.8421], ["Co", "4a", 0.2649, 0.084, 0.3301], ["O", "4a", 0.1213, 0.3784, 0.6651], ["O", "4a", 0.1233, 0.2929, 0.3259], ["O", "4a", 0.1274, 0.1867, 0.9884], ["O", "4a", 0.1495, 0.4679, 0.9726], ["O", "4a", 0.1588, 0.0293, 0.2382], ["O", "4a", 0.2255, 0.1565, 0.455], ["O", "4a", 0.2625, 0.3347, 0.991], ["O", "4a", 0.3671, 0.4358, 0.7335], ["O", "4a", 0.3759, 0.033, 0.4635], ["O", "4a", 0.3749, 0.1206, 0.16], ["O", "4a", 0.3732, 0.2956, 0.4607], ["O", "4a", 0.3843, 0.2037, 0.8489], ["O", "4a", 0.4936, 0.2506, 0.1663], ["O", "4a", 0.5061, 0.0825, 0.8326], ["O", "4a", 0.4784, 0.4037, 0.2292]], "relaxed_in": "r²SCAN+U (U = 2.3 eV on Co)", "starting_structure": "a calculated one from the Materials Project"}, "values": {"filled_shells": {"Ba 5p": {"electrons_per_atom": 5.9, "centre_eV": -11.33, "lower_mark_eV": -11.8, "upper_mark_eV": -9.9}, "La 5d": {"electrons_per_atom": 1.2, "centre_eV": -2.73, "lower_mark_eV": -5.8, "upper_mark_eV": -1.1}, "La 4f": {"electrons_per_atom": 0.2, "centre_eV": -1.78, "lower_mark_eV": -3.8, "upper_mark_eV": -0.5}, "Co 3d": {"electrons_per_atom": 6.9, "centre_eV": -4.43, "lower_mark_eV": -6.2, "upper_mark_eV": -0.9}, "O 2p": {"electrons_per_atom": 5.2, "centre_eV": -2.14, "lower_mark_eV": -4.3, "upper_mark_eV": -0.7}}, "shares_within_0.3_eV_of_the_valence_band_top_percent": {"O 2p": 65, "Co 3d": 28, "Ba 5d": 2, "La 5d": 1, "the rest": 4}, "shares_within_0.3_eV_of_the_conduction_band_bottom_percent": {"Co 3d": 75, "O 2p": 18, "Ba 5d": 3, "La 5d": 1, "the rest": 2}, "shares_of_the_highest_filled_state_percent": {"O 2p": 57, "Co 3d": 36, "Ba 5d": 3, "La 5d": 1, "the rest": 4}, "shares_of_the_lowest_empty_state_percent": {"Co 3d": 77, "O 2p": 16, "Ba 5d": 3, "La 5d": 2, "La 4f": 1, "the rest": 1}, "other_spins_edge_below_the_valence_band_top_eV": 0.16, "other_spins_edge_above_the_conduction_band_bottom_eV": 0.01, "top_and_bottom_have_opposite_spins": false}, "ground_state": {"method": "r²SCAN+U", "program": "our DFT code", "energy_above_hull_meV_per_atom": 0, "magnetic_order": "ferrimagnetic", "kind_of_order_is_decided_in_this_method": false}, "notes_on_the_results": {"notes": ["The highest energy at which Ba 5p holds most of the states is −10.36 eV, and the next band begins 3.95 eV above that.", "The remaining notes are on the crystal's structure and ground state.", "The magnetic order is undecided, since the lowest states are too close to rank with confidence.", "The electrons with a U may settle in several states, and this is the lowest that a search found in this cell."]}, "run_times": {"this_property": ["Our DFT code, r²SCAN+U single point with density of states, 2 runs (54 atoms, 36 k-points, 288-point k-mesh for the density of states, spin-polarised): 33 to 39 min each on 16 vCPUs (Intel Xeon).", "Of these, the runs added for the analysis of the shells (methods run: r²SCAN+U) used 8.7 vCPU-hours.", "Of these, the runs added for the analysis of the band edges (methods run: r²SCAN+U) used 10 vCPU-hours.", "A calculation may also rest on runs that weren't added for it."]}}